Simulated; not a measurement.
{"formula": "BaB2O3(OH)2", "space_group": "P2/c", "property": "relaxed structure and formation energy", "method": {"name": "r²SCAN", "program": "dft", "known_error": "On oxides and halides in our tests, it missed measured formation enthalpies by 0.07 eV per atom and volumes by 1% on average. Its competing phases and elements may have used any of our builds. Put on one zero, their energies agreed within 0.13 meV per atom in nine of ten, but about one magnetic run in fifty ended in another state."}, "notes": ["The hull is built from a list of measured and predicted phases of these elements, in the same method. Most of those were relaxed by a learned potential and then loosely by DFT, which in a few left the potential's cell as it was.", "The formation energy leaves out zero-point energy, which matters with so much hydrogen.", "A label such as Ba1 counts that element's sites, in the structure's order.", "The formation energy is relative to bcc Ba, H₂ molecules, α-rhombohedral B and O₂ molecules.", "Our list of phases has no other structure of this formula, so none was compared.", "The gap in r²SCAN is typically 20 to 30% too narrow, by our tests."], "values": {"formation_energy_eV_per_atom": -2.376, "energy_above_hull_meV_per_atom": 0, "cohesive_energy_eV_per_atom": 5.71, "band_gap_eV": 5.55, "gap_is_direct": true, "least_direct_gap_eV": 5.55, "density_g_per_cm3": 4.05, "volume_Å3_per_atom": 9.88, "magnetic_order": "none", "dimensions_of_bonding": 3, "is_polar": false, "nearest_neighbours_Å": {"H–O": 0.97, "B–O": 1.44, "Ba–O": 2.73}, "neighbours": {"Ba1": "10 O at 2.75 to 3.05 Å [2 more O at 3.43 Å]", "Ba2": "10 O at 2.73 to 3.04 Å [1 more O at 3.61 Å]", "H1 and H3": "1 O at 0.97 Å, facing 1 O at 1.91 to 1.93 Å (O–H···O 148 to 158°)", "H2": "1 O at 0.97 Å, facing 1 O at 2.08 Å (O–H···O 143°)", "B1, B2, B3 and B4": "4 O at 1.44 to 1.52 Å", "O1, O2, O4, O6 and O8": "2 B at 1.44 to 1.49 Å (123 to 125° apart) and 2 Ba at 2.73 to 3.05 Å", "O3, O5 and O7": "1 H at 0.97 Å, 1 B at 1.50 to 1.52 Å and 2 Ba at 2.75 to 3.04 Å"}, "shortest_distances_of_other_pairs_Å": {"Ba–B": 3.31}, "lowest_mixture_of_other_formulas": [{"formula": "Ba3B6O11(OH)2", "space_group": "Pc", "share_of_atoms": 0.8, "formation_energy_eV_per_atom": -2.697, "structure_is_from": "the Materials Project"}, {"formula": "H2O", "space_group": "Cmc2_1", "share_of_atoms": 0.2, "formation_energy_eV_per_atom": -1.045, "structure_is_from": "the Materials Project"}], "energy_above_that_mixture_meV_per_atom": -10}, "measured": ["Measured at an unlisted temperature: a = 6.987 Å, b = 7.137 Å, c = 11.921 Å and β = 90.95° (Yu et al., Journal of the Chemical Society Dalton Transactions, 2002; COD 7011334). The relaxed volume is 0.2% smaller. In the measured cell, the relaxed fractional coordinates put every atom but H within 0.05 Å of its measured place, and every H within 0.34 Å. A measured place of H is often rough, above all where it was found with X-rays, which hardly see H and put it too near the atom that it is bonded to.", "Measured on BaB2O4(H2O) (phase not stated): density 3.3 g/cm³ (298 K).", "Measured: volume 9.91 Å³/atom (293 K, diffraction)."], "structure": {"cell": {"a": 6.975, "b": 7.158, "c": 11.878, "beta": 91.01}, "sites": [["Ba", "2e", 0, 0.1262, 0.25], ["Ba", "4g", 0.318, 0.2753, 0.553], ["H", "4g", 0.1179, 0.3822, 0.0915], ["H", "4g", 0.3615, 0.0548, 0.8802], ["H", "4g", 0.3544, 0.1143, 0.1058], ["B", "2e", 0, 0.6388, 0.25], ["B", "2f", 0.5, 0.1891, 0.25], ["B", "4g", 0.1758, 0.2627, 0.9338], ["B", "4g", 0.3367, 0.4982, 0.3019], ["O", "2f", 0.5, 0.5928, 0.25], ["O", "4g", 0.0352, 0.2337, 0.8456], ["O", "4g", 0.0737, 0.2807, 0.0431], ["O", "4g", 0.1661, 0.4822, 0.7273], ["O", "4g", 0.2922, 0.084, 0.948], ["O", "4g", 0.3013, 0.42, 0.9151], ["O", "4g", 0.3829, 0.0564, 0.178], ["O", "4g", 0.3784, 0.2985, 0.3222]], "relaxed_in": "r²SCAN", "before_relaxation": {"source": "a measured one from the Crystallography Open Database", "space_group": "P2/c", "cell": {"a": 6.987, "b": 7.137, "c": 11.921, "beta": 90.95}, "sites": [["Ba", "2e", 0, 0.1291, 0.25], ["Ba", "4g", 0.3213, 0.2727, 0.5533], ["H", "4g", 0.112, 0.367, 0.083], ["H", "4g", 0.321, 0.029, 0.88], ["H", "4g", 0.376, 0.092, 0.103], ["B", "2e", 0, 0.6388, 0.25], ["B", "2f", 0.5, 0.1915, 0.25], ["B", "4g", 0.1755, 0.2598, 0.9334], ["B", "4g", 0.3358, 0.4997, 0.3023], ["O", "2f", 0.5, 0.5956, 0.25], ["O", "4g", 0.0331, 0.2327, 0.8456], ["O", "4g", 0.0759, 0.2765, 0.0427], ["O", "4g", 0.166, 0.4821, 0.7281], ["O", "4g", 0.2915, 0.08, 0.9452], ["O", "4g", 0.3006, 0.4188, 0.9152], ["O", "4g", 0.3801, 0.057, 0.1796], ["O", "4g", 0.3797, 0.2992, 0.3233]]}}, "notes_on_the_results": {"notes": ["DFT reaches this structure both by itself and after a learned potential has taken the relaxation's first steps. No distortion of lower symmetry was looked for, except any that an order of spins or orbitals brings, so the crystal may be unstable against one.", "Through its 10 O, each Ba shares edges with 4 Ba and 6 B, and corners with 2 Ba and 4 B. Through their 4 O, B1 and B4 each share edges with 4 Ba, and corners with 4 B (B–O–B 123 to 125°). Through their 4 O, B2 and B3 each share edges with 2 Ba, and corners with 4 Ba and 2 B (B–O–B 123 to 125°).", "The relaxed crystal is itself among the listed phases, one from the Materials Project, and the Materials Project or the COD lists a sample in its space group.", "No moments survive from a start with parallel spins.", "The band gap is direct, at Γ."]}, "run_times": {"relaxation_and_ground_state": ["The learned potential PET-MAD, first guess at the structure, which DFT may not use (60 atoms): 23 s on 4 vCPUs (AMD EPYC).", "r²SCAN single point, 3 runs (60 atoms): from 12 s (18 k-points, spin-polarised) to 17 s (64 k-points) on 16 vCPUs (AMD EPYC), summing to 43 s.", "r²SCAN relaxation, 2 runs (60 atoms): 12 s (12 k-points, 7 steps) and 15 s (18 k-points, 6 steps) on 16 vCPUs (AMD EPYC).", "r²SCAN single point with band energies, 2 runs (60 atoms, 18 k-points): 10 s (bands at 5 k-points) and 30 s (bands at 66 k-points) on 16 vCPUs (AMD EPYC).", "Together these used 31 vCPU-minutes."]}}